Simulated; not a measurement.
{"formula": "In2AsP", "space_group": "P-4m2", "property": "relaxed structure and formation energy", "method": {"name": "r²SCAN+rVV10", "program": "dft", "known_error": "On compounds with a large volume per atom in our tests, it missed measured formation enthalpies by 0.06 eV per atom and volumes by 1.7% on average. Its competing phases and elements may have used one too. Put on one zero, their energies agreed within 0.13 meV per atom in nine of ten, but about one magnetic run in fifty ended in another state."}, "notes": ["A learned potential took the relaxation's first steps, and DFT finished it. No distortion of lower symmetry was looked for, except any that an order of spins or orbitals brings, so the crystal may be unstable against one.", "The hull is built from a list of measured and predicted phases of these elements, in the same method. Most of those were relaxed by a learned potential and then loosely by DFT, which in a few left the potential's cell as it was.", "The formation energy is relative to fcc In, grey As and black P (measured enthalpies usually start from red P or else from white P, which lies higher).", "The relaxed crystal is itself among the listed phases, one from the Materials Project."], "caution": "Some of these results are doubtful; see the notes after them.", "structure": {"cell": {"a": 4.231, "c": 5.98}, "sites": [["In", "2g", 0, 0.5, 0.2578], ["As", "1a", 0, 0, 0], ["P", "1c", 0.5, 0.5, 0.5]], "relaxed_in": "r²SCAN+rVV10", "before_relaxation": {"source": "a calculated one from the Materials Project", "space_group": "P-4m2", "cell": {"a": 4.25, "c": 5.996}, "sites": [["In", "2g", 0, 0.5, 0.258], ["As", "1a", 0, 0, 0], ["P", "1c", 0.5, 0.5, 0.5]]}}, "values": {"formation_energy_eV_per_atom": -0.352, "energy_above_hull_meV_per_atom": 5, "cohesive_energy_eV_per_atom": 3.33, "band_gap_eV": 0.57, "gap_is_direct": true, "least_direct_gap_eV": 0.57, "density_g_per_cm3": 5.2, "volume_Å3_per_atom": 26.77, "magnetic_order": "none", "dimensions_of_bonding": 3, "is_polar": false, "nearest_neighbours_Å": {"In–P": 2.56, "In–As": 2.62}, "neighbours": {"In": "2 P at 2.56 Å and 2 As at 2.62 Å [InP₂As₂ tetrahedron]", "As": "4 In at 2.62 Å", "P": "4 In at 2.56 Å"}, "lowest_mixture_of_other_formulas": [{"formula": "InAs", "space_group": "F-43m", "share_of_atoms": 0.5, "formation_energy_eV_per_atom": -0.36, "structure_is_from": "the Materials Project"}, {"formula": "InP", "space_group": "F-43m", "share_of_atoms": 0.5, "formation_energy_eV_per_atom": -0.353, "structure_is_from": "the Materials Project"}], "energy_above_that_mixture_meV_per_atom": 5}, "notes_on_the_results": {"notes": ["With a gap as narrow as this crystal's, r²SCAN+rVV10 can put the wrong valley lowest, as it does in Ge.", "Through its 2 As and 2 P, In shares corners with 12 In (In–P/As–In 108 to 111°).", "Another structure of this formula, one from Alexandria in space group I-42d, lies 3 meV per atom below the crystal, which counts as a tie, and has nearly the same volume.", "No moments survive from a start with parallel spins.", "The band gap is direct, at Γ.", "At its size, the gap in r²SCAN+rVV10 is typically 20 to 40% too narrow, by our tests, and can be under half the real one."]}, "run_times": {"relaxation_and_ground_state": ["r²SCAN+rVV10 single point, 2 runs (4 atoms): 6 s (392 k-points) and 7 s (96 k-points, spin-polarised) on 4 vCPUs (AMD EPYC).", "r²SCAN+rVV10 relaxation (4 atoms, 245 k-points, 5 steps): 8 s on 4 vCPUs (AMD EPYC).", "r²SCAN+rVV10 single point with band energies, 2 runs (4 atoms, 216 k-points): 5 s (bands at 3 k-points) and 9 s (bands at 123 k-points) on 4 vCPUs (AMD EPYC).", "Together these used 2.3 vCPU-minutes."]}}